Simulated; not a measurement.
{"formula": "SmZnSn", "space_group": "P6_3/mmc", "property": "surface energy and work function", "of": {"face": "(1 0 -1 0)", "termination": "0.5 Sm (out of 2 Sm), with Zn (out of ZnSn) at 1.30 Å, Sn (out of ZnSn) at 2.60 Å, 1.5 Sm (out of 2 Sm) at 3.89 Å and ZnSn at 5.19 Å beneath it as cut"}, "method": {"name": "r²SCAN on a slab", "program": "our DFT code", "known_error": "In our r²SCAN tests, work functions were 0.2 eV too low on average and up to 0.7 (37 faces of 16 crystals), and five elements' mean surface energies within 21% of measurement; compounds' are untested."}, "notes": ["The surface stress is rough: in our test on one face of a metal, it went from 0.8 to 1.9 N/m with the mesh and the thickness.", "The cut isn't flat, but goes round some atoms.", "The cut breaks 16.2 Sm–Sn (3.22 to 3.41 Å), 16.2 Sm–Zn (3.00 to 3.68 Å) and 5.4 Zn–Sn (2.69 Å) bonds per nm², for the two new faces together.", "The slab is bare and stoichiometric. A learned potential (PET-OMat) chose its cut and starting positions, from which r²SCAN relaxed it. A reconstruction may have been missed, and no other thickness was tried.", "The values leave out spin–orbit coupling.", "The remaining notes are on the crystal's structure and ground state.", "Sm is calculated as trivalent, with its 4f electrons held in the core, so their moment and levels are left out. Its PAW file is pslibrary's, regenerated with an added f projector that was set by agreement with VASP.", "The ground state's values with spin–orbit coupling are our DFT code's without it, plus the changes that VASP finds in r²SCAN, since our DFT code can't add it with our PAW files that hold 4f electrons in the core."], "structure": {"cell": {"a": 4.498, "c": 16.429}, "sites": [["Sm", "2a", 0, 0, 0], ["Sm", "2b", 0, 0, 0.25], ["Zn", "4f", "1/3", "2/3", 0.159], ["Sn", "4f", "1/3", "2/3", 0.6157]], "relaxed_in": "r²SCAN", "starting_structure": "a calculated one from the Materials Project", "slab": {"atoms": 36, "thickness_A": 11.7, "surface_cell": {"a": 4.5, "b": 16.43, "gamma": 90.0}}}, "values": {"surface_energy_J_per_m2": 1.36, "work_function_eV": 3.02, "tensile_surface_stress_averaged_over_directions_N_per_m": 0.7, "outer_atoms_move_out_from_slab_middle_A": {"Sm": -0.27}}, "ground_state": {"method": "r²SCAN", "program": "our DFT code", "energy_above_hull_meV_per_atom": 0, "magnetic_order_without_4f_moments": "none"}, "notes_on_the_results": {"notes": ["Another cut of this face gives 1.42 J/m²."]}, "run_times": {"this_property": ["The learned potential PET-OMat, first guess at the structure, which DFT may not use (12 atoms): 10 s on 4 vCPUs (AMD EPYC).", "The learned potential PET-OMat, screening and relaxations of candidate slabs, 3 runs (at most 112 atoms): from 34 s (1 face) to 5.6 min (14 faces) on 16 vCPUs (AMD EPYC), summing to 7.0 min.", "Our DFT code, r²SCAN relaxation in a fixed cell, 5 runs (cell with vacuum): from 16 s (12 atoms, 81 k-points, 5 steps) to 1.8 min (36 atoms, 27 k-points, 7 steps) on 16 vCPUs (AMD EPYC), summing to 5.2 min.", "Our DFT code, r²SCAN single point, 8 runs: from 8 s (12 atoms, 676 k-points) to 85 s (12 atoms, 897 k-points) on 16 vCPUs (AMD EPYC), summing to 7.2 min.", "Our DFT code, r²SCAN single point (12 atoms, 169 k-points, cell with vacuum): 46 s on 4 vCPUs (AMD EPYC).", "Together these used 5.2 vCPU-hours.", "These runs were for 5 cuts of its faces together."]}}